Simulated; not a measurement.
{"formula": "Nb4NiBi2", "space_group": "I4/mcm", "property": "optical response and colour of a metal", "method": {"name": "r²SCAN", "program": "dft", "known_error": "In our tests on 21 metals, its reflectance near 633 nm missed the measured one by 4 percentage points in the median, but by 19 to 28 in copper, TiN and AuAl₂, and in an earlier test by 38 in VN."}, "notes": ["The spectrum is that of independent particles, without local fields or spin–orbit coupling. The free electrons' damping isn't calculated, but taken as 0.1 eV. The transitions between bands are smeared by 0.1 eV, and their lifetimes, which would smooth peaks and dips, are left out.", "A reflectance is a flat surface's at normal incidence, and the colour is that of its mirror reflection in daylight. They and ε are means over polarisations. The film is free-standing and has that mean ε, and the sunlight is AM1.5G. The sphere is far smaller than the wavelength, and a value for a range is a mean over photon energy.", "The lowest plasmon is taken as the first energy at which ε₁ rises through zero with an ε₂ under 2, or under 5 if that zero is sharp. The strongest peak of energy loss can lie far higher. Over 8 eV ε₁ often grazes zero, so the plasmon can be many eV wide, and another zero could have counted. Its energy hasn't been tested against measurement."], "structure": {"cell": {"a": 10.749, "c": 4.817}, "sites": [["Nb", "16k", 0.0828, 0.1987, 0], ["Ni", "4a", 0, 0, 0.25], ["Bi", "8h", 0.1403, 0.6403, 0]], "relaxed_in": "r²SCAN", "starting_structure": "a calculated one, made by putting other elements into a structure from the Materials Project or the Crystallography Open Database and relaxing it with the learned potential PET-OMat"}, "values": {"unscreened_plasma_energy_of_free_electrons_eV": 2.73, "least_unscreened_plasma_energy_over_polarisations_eV": 2.11, "polarisation_of_plasmon_and_onset": "along c", "lowest_plasmon_eV": 18.7, "interband_onset_eV": null, "reflectance_percent": {"450 nm": 52, "550 nm": 54, "633 nm": 55, "650 nm": 55}, "permittivity_at_633_nm": {"ε1": 6.8, "ε2": 27}, "interband_ε2": {"0.5 eV": 70, "0.75 eV": 41, "1 eV": 27, "1.25 eV": 28, "1.5 eV": 27, "2 eV": 27, "3 eV": 20, "5 eV": 12}, "colour_CIELAB": {"L*": 78, "a*": 2, "b*": 2, "C*": 3}, "sunlight_absorbed_by_an_opaque_piece_percent": 44, "daylight_through_a_10_nm_film_percent": 19, "width_of_hyperbolic_range_eV": 0.0, "absorption_of_a_small_sphere_in_water_um2_per_um3": {"400 to 700 nm": 11, "700 to 1350 nm": 4.4}, "mean_interband_ε2_from_800_to_2500_nm": 36}, "ground_state": {"method": "r²SCAN", "program": "dft", "energy_above_hull_meV_per_atom": 28, "magnetic_order": "none"}, "notes_on_the_results": {"notes": ["The free electrons' plasma energy is 2.73 eV (2.1 across c and 3.7 along c). The plasmon is given for light polarised along c, where the crystal conducts best. That polarisation's ε₁ first rises through zero at 1.07 eV, but with an ε₂ of 30 that is too damped to count as a plasmon. The lowest zero that is sharp, or has little loss, is the plasmon at 18.70 eV.", "For light polarised along c, the ε₂ of the transitions between bands is already over 1 at 0.3 eV, the lowest energy that is looked at, so no onset is given. A clear window, in which it stays under 1 just above the plasmon, is looked for only where the plasmon lies under 5 eV.", "The absorption of a small sphere of it in water has no strong, clear peak between 0.5 and 5 eV, but rises to 43 μm² per μm³ by 5 eV. The sphere's plasmon needs ε₁ near −3.5 and a small ε₂.", "From 3.33 eV to 3.90 eV, ε₁ is negative for one polarisation and positive for another, and that is the widest of several such stretches. But to count as hyperbolic it has to be larger in size than ε₂ in both, and no such range is 0.05 eV wide. Within that stretch it comes nearest at 3.76 eV, where ε is −0.48 + 14i across c and 0.34 + 18i along c."]}, "run_times": {"this_property": ["r²SCAN single point with independent-particle optics (14 atoms, 320 k-points, 80-point k-mesh for the optics, 232 bands, k·p interpolation between the k-points): 2.5 min on 4 vCPUs (AMD EPYC)."]}}